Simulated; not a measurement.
{"formula": "ZnF2", "space_group": "P4_2/mnm", "property": "the elastic constants, and the bulk, shear and Young's moduli", "method": {"name": "small strains, starting from the crystal as relaxed in vdW-DF-cx", "program": "VASP 6.6.1", "run_in": "vdW-DF-cx", "as_run": ["VASP strained the relaxed crystal, in vdW-DF-cx."], "in_general": "The cell is strained slightly along each independent direction, its atoms are relaxed, and the elastic constants are read from the stresses, in the ground state's own method and magnetic order. The moduli are Hill's means for a dense polycrystal at 0 K. They say how a perfect crystal gives at first, and nothing of when it yields or breaks. Our DFT code, VASP or ABINIT gives the forces and stresses, and our own scripts fit the constants to them. Outside our DFT code they also relax the atoms, and they correct VASP's stress for its cutoff."}, "notes": ["VASP strained the relaxed crystal, in vdW-DF-cx."], "caution": "Some of these results are doubtful; see the notes after them.", "structure": {"cell": {"a": 4.733, "c": 3.143}, "sites": [["Zn", "2a", 0, 0, 0], ["F", "4f", 0.3035, 0.3035, 0]], "relaxed_in": "vdW-DF-cx", "starting_structure": "a measured one from the Crystallography Open Database"}, "values": {"bulk_modulus_in_GPa": 106, "shear_modulus_in_GPa": 35, "Young's_modulus_in_GPa": 94}, "notes_on_the_results": {"notes": ["Elastic constants in GPa (atoms relaxed under strains of about 1%, x along a and y in the plane of a and b): C₁₁ = 121, C₁₂ = 93.6, C₁₃ = 89.4, C₃₃ = 190, C₄₄ = 34.4, C₆₆ = 80.0.", "A polycrystal, by Hill's mean: bulk modulus 106 GPa, shear modulus 34.8 GPa, Young's modulus 94.2 GPa, Poisson's ratio 0.35. The crystal is so anisotropic that the mean is only a rough guide, since Reuss's and Voigt's bounds put the shear modulus between 29.2 and 40.4 GPa."]}, "run_times": {"this_calculation": ["The learned potential PET-OMat, finite-difference Hessian to precondition DFT's relaxation, 5 runs (6 atoms): 11 to 17 s each on 4 vCPUs (AMD EPYC), summing to 61 s.", "VASP, vdW-DF-cx relaxation in a fixed cell for the elastic constants, 5 runs (6 atoms, 250 k-points): from 42 s (2 steps) to 2.0 min (3 steps) on 16 vCPUs (AMD EPYC), summing to 6.7 min.", "Together these used 1.9 vCPU-hours."]}}